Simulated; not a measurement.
{"formula": "Sc2HfSe4", "space_group": "C2/m", "property": "plasma frequency and Fermi velocity", "method": {"name": "r²SCAN", "program": "The DFT code and BoltzTraP2 26.3.1", "known_error": "In our tests on 28 metals, its plasma frequencies missed the measured ones by 13% in the median and were mostly too high, most of all in the magnets Fe and FeSn, at 1.7 and 2.6 times the measured."}, "notes": ["BoltzTraP2 interpolated the bands from 352 irreducible k-points. The sums over the Fermi surface are at 300 K, without spin–orbit coupling. The plasma frequency is Drude's, unscreened. All electrons are taken to have one mean free path λ, which isn't calculated. Correlations that make electrons heavier are left out."], "caution": "Some of these results are doubtful; see the notes after them.", "structure": {"cell": {"a": 14.049, "b": 3.853, "c": 6.77, "beta": 118.56}, "sites": [["Sc", "4i", 0.2549, 0, 0.236], ["Hf", "2a", 0, 0, 0], ["Se", "4i", 0.1192, 0, 0.7898], ["Se", "4i", 0.3728, 0, 0.7095]], "relaxed_in": "r²SCAN", "starting_structure": "a calculated one from the Alexandria database"}, "values": {"plasma_frequency_eV": 1.34, "rms_fermi_velocity_1e5_m_per_s": 2.91, "resistivity_times_mean_free_path_1e-16_ohm_m2": 82.1, "lowest_plasma_frequency_eV": 1.25, "highest_plasma_frequency_eV": 1.44, "resistivity_times_mean_free_path_along_best_axis_1e-16_ohm_m2": 69.4, "resistivity_times_mean_free_path_along_worst_axis_1e-16_ohm_m2": 92.3}, "ground_state": {"method": "r²SCAN", "program": "dft", "energy_above_hull_meV_per_atom": 52, "magnetic_order": "none"}, "notes_on_the_results": {"notes": ["The plasma frequency is 1.44 eV at 22° from [101], 1.33 along b and 1.25 at 20° from [10−1], with a root mean square of 1.34. On their own k-mesh, these sums have 0.19 states per eV and atom at the Fermi level.", "The resistivity times λ is 69.4 × 10⁻¹⁶ Ω m² at 23° from [101], 88.6 along b and 92.3 at 19° from [10−1], with a harmonic mean of 82.1.", "In this method it has few carriers, whose number rests on a slight overlap of the bands, so these figures are only rough."]}, "run_times": {"this_property": ["r²SCAN single point with band energies, 3 runs (7 atoms, 288 k-points): from 7 s (bands at 137 k-points) to 10 s (bands at 352 k-points) on 16 vCPUs (AMD EPYC), summing to 26 s.", "BoltzTraP2, band interpolation and Boltzmann transport, 2 runs (7 atoms, 3 bands): 2 s (137 irreducible k-points) and 3 s (352 irreducible k-points) on 4 vCPUs (AMD EPYC).", "Together these used 7.3 vCPU-minutes."]}}